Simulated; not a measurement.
{"formula": "ZrCoNi", "space_group": "Imma", "property": "orbital make-up of the electronic states", "method": {"name": "r²SCAN, with Löwdin's projections of the states", "program": "our DFT code", "known_error": "In our tests on 61 crystals, our DFT code and VASP agreed within 0.05 eV on a centre and 1 point on a share nine times in ten, but another choice of orbitals often changes a share by 10 to 60% of itself, and typically moves a centre by 0.1 eV, or by 0.3 for an early metal's d and 0.7 for a metal's p."}, "notes": ["Our DFT code projects the states on free atoms' orbitals, made orthogonal by Löwdin's method, and our own script averages over energy, so counts and shares are approximate.", "A shell's centre is the mean energy of the middle 80% of its filled states, over all its element's atoms, and its marks are the means around their 10% and 90% points. Its count includes its share of the bonds, so a formally empty shell has one too.", "Energies are from the Fermi level, and states are counted down to −12 eV, or −17 for Zr 4d. A shell may have gaps between its marks, so its centre is a mean and needn't be a level. Weight in a distant band can pull a mark far out, and the centre too.", "Densities of states are of both spins, and are converged to about 5%, except beside narrow peaks and in dips. Those at the Fermi level are averaged over about 0.1 eV, so beside a steep edge they take in its tail.", "The rest of the states lies in shells that aren't named, such as most elements' outer s, or in no orbital, as between the atoms. Most metals' empty p shells aren't projected on, so their neighbours' counts and shares take in part of that weight.", "The remaining notes are on the crystal's structure and ground state.", "r²SCAN puts the magnetic metals Cr, Fe and Co too low in energy beside many of their compounds, so one that has been made can seem unstable, most of all where that element is among its competing phases.", "r²SCAN can give a metal moments that are too large, or that the real one lacks, and can choose the wrong order."], "caution": "The crystal's structure or ground state is in some doubt; see the notes after the results.", "structure": {"cell": {"a": 4.911, "b": 4.805, "c": 7.03}, "sites": [["Zr", "4e", 0, 0.25, 0.6282], ["Co", "4a", 0, 0, 0], ["Ni", "4c", 0.25, 0.25, 0.25]], "relaxed_in": "r²SCAN", "starting_structure": "a calculated one from the Materials Project"}, "values": {"filled_shells": {"Zr 4d": {"electrons_per_atom": 3.2, "centre_eV": -2.59, "lower_mark_eV": -4.8, "upper_mark_eV": -0.5}, "Co 3d": {"electrons_per_atom": 7.8, "centre_eV": -2.43, "lower_mark_eV": -4.1, "upper_mark_eV": -0.7}, "Ni 3d": {"electrons_per_atom": 8.8, "centre_eV": -2.31, "lower_mark_eV": -3.7, "upper_mark_eV": -0.9}}, "states_at_the_fermi_level_per_eV_per_atom": 0.85, "mean_states_per_eV_per_atom_in_ranges_from_the_fermi_level": {"−1.5 to 0 eV": 1.21, "−0.3 to 0 eV": 0.92, "0 to 0.3 eV": 0.95, "0 to 1.5 eV": 1.15}, "shares_at_the_fermi_level_percent": {"Zr 4d": 32, "Co 3d": 30, "Ni 3d": 24, "the rest": 14}, "states_at_the_fermi_level_per_eV_per_atom_of_its_element": {"Zr 4d": 0.81, "Co 3d": 0.78, "Ni 3d": 0.61}}, "ground_state": {"method": "r²SCAN", "program": "our DFT code", "energy_above_hull_meV_per_atom": 61, "magnetic_order": "antiferromagnetic"}, "notes_on_the_results": {"notes": ["Within 1.5 eV of the Fermi level the density of states, per eV and atom and averaged over about 0.1 eV, is highest (1.91) at −1.45 eV. Within 1.5 eV of the Fermi level it is lowest (0.78) at the upper end of that range.", "The remaining notes are on the crystal's structure and ground state.", "In its magnetic order, a distortion strains the crystal by up to 0.2% and shifts atoms by up to 0.02 Å, which is averaged out in the structure that is given."]}, "run_times": {"this_property": ["Our DFT code, r²SCAN single point with density of states (12 atoms, 9×9×9 k-mesh, 16×16×16 k-mesh for the density of states, spin-polarised): 2.6 min on 16 vCPUs (AMD EPYC)."]}}